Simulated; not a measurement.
{"formula": "C20H28AuS6", "space_group": "P-1", "property": "Mössbauer parameters", "of": {"nucleus": "197Au"}, "method": {"name": "r²SCAN+rVV10", "program": "dft", "known_error": "Those of linear gold(I) were 11 to 38% too small, and those of square-planar gold(III) up to 1.9 mm/s off, most of all where the measured one is near zero."}, "notes": ["Spin–orbit coupling is left out, which can move the gradients at and beside Au. In our tests it moved some heavy elements' by next to nothing, and Bi's in Bi₂Se₃ by over half.", "The line was fitted to shifts from −1.47 to +2.45 mm/s, so one outside that range may be further off."], "values": {"sites": {"Au": {"isomer_shift_mm_per_s": null, "quadrupole_splitting_mm_per_s": 1.64, "Vzz_1e21_V_per_m2": 14.6, "asymmetry": 0.6, "Vzz_axis": "at 90° to its shortest bond (to S)"}}}, "structure": {"cell": {"a": 5.742, "b": 8.09, "c": 12.168, "alpha": 96.59, "beta": 98.63, "gamma": 98.14}, "sites": [["Au", "1a", 0, 0, 0], ["C", "2i", 0.0246, 0.4983, 0.283], ["C", "2i", 0.0704, 0.3539, 0.6574], ["C", "2i", 0.1809, 0.6251, 0.7848], ["C", "2i", 0.2084, 0.5639, 0.2133], ["C", "2i", 0.2803, 0.9566, 0.6184], ["C", "2i", 0.3121, 0.7735, 0.6266], ["C", "2i", 0.3413, 0.7389, 0.7467], ["C", "2i", 0.4674, 0.182, 0.1657], ["C", "2i", 0.4861, 0.2752, 0.433], ["C", "2i", 0.4934, 0.2321, 0.0617], ["H", "2i", 0.0773, 0.7403, 0.3892], ["H", "2i", 0.1128, 0.4322, 0.3468], ["H", "2i", 0.1325, 0.6421, 0.1542], ["H", "2i", 0.1274, 0.9866, 0.6557], ["H", "2i", 0.1733, 0.2929, 0.7192], ["H", "2i", 0.1862, 0.3956, 0.599], ["H", "2i", 0.1472, 0.6937, 0.5824], ["H", "2i", 0.2513, 0.978, 0.5307], ["H", "2i", 0.2723, 0.4613, 0.1663], ["H", "2i", 0.3161, 0.1941, 0.398], ["H", "2i", 0.3619, 0.6431, 0.2677], ["H", "2i", 0.4382, 0.0441, 0.6624], ["H", "2i", 0.4638, 0.4052, 0.4251], ["H", "2i", 0.4744, 0.7366, 0.4778], ["S", "2i", 0.2111, 0.0518, 0.1821], ["S", "2i", 0.2558, 0.6185, 0.9277], ["S", "2i", 0.3029, 0.1633, 0.9374]], "relaxed_in": "r²SCAN+rVV10", "starting_structure": "a measured one from the Crystallography Open Database"}, "ground_state": {"method": "r²SCAN+rVV10", "program": "dft", "energy_above_hull_meV_per_atom": 91, "magnetic_order": "none"}, "notes_on_the_results": {"notes": ["The parameters are for atoms at rest. Velocities are for the γ ray of 77.3 keV. The splitting has the sign of eQVzz, for the ground level's tabulated quadrupole moment Q of +547 mb (Stone, IAEA, INDC(NDS)-0833, 2021).", "At Au the isomer shift comes out as +3.09 mm/s.", "By Löwdin's projections in the DFT code, Au's d orbitals hold 9.31 electrons, and dxy + dx²−y² − (dxz + dyz)/2 − dz² is −0.49, with z along the axis of Vzz. These counts move charge from anions to cations, so they compare only between sites with like neighbours, and to about 0.03 electron. A positive imbalance makes Vzz more positive, but uneven p orbitals, which aren't counted, often outweigh it.", "The isomer shift is against a source in Pt, from the density at the nucleus by a straight line that is fitted to the measured shifts of 12 sites. It misses those by nearly a fifth of their range, so the shift isn't given as a value.", "The remaining notes are on the crystal's structure and ground state.", "The ground state's Fermi level lies about 1.4 eV above a gap of about 0.9 eV, with 7 electrons between them for every 55 atoms, and about 0.2 eV below a gap of about 0.6 eV, with 1 hole between them for every 55 atoms."]}, "run_times": {"this_property": ["r²SCAN+rVV10 single point with electric field gradients (55 atoms, 200 k-points): 46 s on 16 vCPUs (Intel Xeon).", "r²SCAN+rVV10 single point with electric field gradients on a coarser k-mesh as a check (55 atoms, 105 k-points): 85 s on 4 vCPUs (Intel Xeon).", "r²SCAN+rVV10 single point (55 atoms, 168 k-points): 63 s on 16 vCPUs (Intel Xeon).", "Together these used 35 vCPU-minutes."]}}